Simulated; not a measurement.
{"formula": "MgAl2S4", "space_group": "R-3m", "property": "point defect", "of": {"defect": "F on S's site", "site": ["S", "6c", 0, 0, 0.2957]}, "method": {"name": "r²SCAN+rVV10 supercell at one k-point, searched from several starting structures in PBEsol, corrected for its size, and set against HSE06's band edges", "program": "VASP 6.6.1, with our DFT code for the band edges and the permittivity, and pydefect 0.10.1 for the correction"}, "notes": ["Charges from +1 to −1 were calculated, in a supercell of 49 atoms whose images lie 9.8 Å apart. There, at one mean-value k-point, away from Γ, VASP relaxed twelve defect structures with PBEsol, and then, with r²SCAN+rVV10, the best at each charge that the defect held. A relaxation stops, often at its first step in the second functional, once it is predicted to gain under 4 meV more in the first or 8 meV in the second, and that gain is counted. One that runs out of steps may have up to 50 meV left. The size correction (after Kumagai and Oba) uses a static permittivity of 5.8 to 8.6 by axis. Of two sites it is on the one that is lowest at a charge of +1, by 1.15 eV in PBEsol. Its other charges were started only there, and on another site its levels may differ.", "The remaining notes are on the crystal's structure and ground state.", "The gap in r²SCAN+rVV10 is typically 20 to 30% too narrow, by our tests."], "caution": "Some of these results are doubtful; see the notes after them.", "structure": {"cell": {"a": 3.685, "c": 36.643}, "sites": [["Mg", "3a", 0, 0, 0], ["Al", "6c", 0, 0, 0.2369], ["S", "6c", 0, 0, 0.1224], ["S", "6c", 0, 0, 0.2957]], "relaxed_in": "r²SCAN+rVV10", "starting_structure": "a calculated one from the Materials Project"}, "values": {"host_band_gap_eV": 2.98, "stable_charges": null, "transition_levels": [{"charges": "+1/0", "above_valence_band_eV": null, "below_conduction_band_eV": null}, {"charges": "0/-1", "above_valence_band_eV": null, "below_conduction_band_eV": null}], "formation_energy_with_fermi_level_at_valence_band_top_eV": {"+1": -1.13, "0": null, "-1": 4.08}, "formation_energy_with_fermi_level_in_mid_gap_eV": null, "growth_for_these_energies": {"favours_the_defect": "most", "chemical_potentials_from_elements_at_0_K_eV": {"F": -5.21, "S": -2.1}, "in_equilibrium_with": ["the phases into which the crystal would decompose, in its place", "elemental Al", "solid Al₂S₃ from the Materials Project", "solid AlF₃ from the Materials Project"]}, "unpaired_electrons": {"+1": 0, "0": 1, "-1": 0}}, "ground_state": {"method": "r²SCAN+rVV10", "program": "our DFT code", "energy_above_hull_meV_per_atom": 38, "magnetic_order": "none"}, "notes_on_the_results": {"notes": ["Aligned by the mean electrostatic potential, HSE06's valence-band top lies 0.43 eV below r²SCAN+rVV10's, and its conduction-band bottom 0.10 eV above r²SCAN+rVV10's, whose gap is 2.45 eV with the supercell's settings. Unless it is said below, a deep level stays put while those edges move, so its depth changes by that edge's shift.", "The charges' crossing (+1/−1) lies 2.61 eV above the valence-band top.", "At a charge of +1, it has 1 Al at 1.71 Å, where S had 1 Al at 2.16 Å and 3 Mg at 2.54 Å (of which 3 Mg are now 2.86 to 2.93 Å away), and lies 0.4 Å off the site. At a charge of −1, it has 3 Mg at 2.05 Å, where S had 1 Al at 2.16 Å and 3 Mg at 2.54 Å (of which 1 Al is now 2.70 Å away), and lies 0.9 Å off the site. At a charge of 0 the defect has the localised electron. 38% of its orbital is on one Al, with 33% in all on two S and 9% on one F nearby. The Al's bond to F, of 1.71 Å, lengthens by 0.13 Å, and its 3 bonds to S, of 2.30 Å, lengthen by between 0.15 and 0.34 Å. The Al moves 0.35 Å relative to those neighbours.", "These energies put the crystal 10 meV per atom above its competing phases of other formulas, which is within the functional's error, so it is taken as level with them, which narrows the chemical potentials' range or fixes them.", "The following capture's numbers are only for information, and aren't settled, since the energy of one of its two charges isn't. At a charge of 0 the defect can capture a hole from the valence-band top, which frees 2.45 eV. The atoms then move, by 4.5 amu^½ Å in mass-weighted distance, and give 1.47 eV to phonons, so the emission peaks at 0.98 eV. Of that relaxation, 0.24 eV is the correction for the cell's size, mostly for the ions' polarisation beyond it. The motion and its forces are only those within the cell. By the forces that set off that motion, the phonons' mean energy is 32 meV, and so the Huang–Rhys factor is 46. That makes the band 0.51 eV wide at half its height in the cold, and 0.69 eV at 300 K. The two states' parabolas cross 0.16 eV up, which is the classical barrier to capture without light. Any error in HSE06's gap passes into these energies.", "At a charge of 0 the electron is loosely trapped. In our tests such ones came out up to 1.1 eV deeper than in HSE06, so that charge's energy and levels aren't settled. That charge may be the lowest in mid-gap, so the energy there isn't settled.", "These numbers aren't settled, and are only for information. The charges that came out stable are +1, 0 and −1. With the Fermi level at the valence-band top, the formation energy came out at 1.33 eV at a charge of 0. A localised carrier's energy is from an orbital of the distorted cell without it, and moves with its band edge from r²SCAN to HSE06. Counted from the valence-band top, the runs put the level (+1/0) at 2.45 eV and the level (0/−1) at 2.76 eV. In mid-gap the formation energy came out at 0.36 eV.", "F₂ is taken as no richer than at 1000 K and 1 bar, and all else is at 0 K. With the Fermi level less than 1.13 eV above the valence-band top its energy is below zero, so it would form until it had pushed the Fermi level back.", "Only the nearest neighbours are listed, so longer bonds may be left out. HSE06 often makes so wide a gap too narrow, by a few tenths of an eV or, in the widest, by over 2 eV, so levels may lie further from one edge or both than is given, and one just inside the true gap may be missed. The edges' error also passes into the formation energies of charged states, and of those with a shallow or localised carrier.", "The remaining notes are on the crystal's structure and ground state.", "The crystal lies 38 meV per atom above another structure of this formula, a measured one (COD 1536643) in space group Pnma."], "on_the_method": {"known_error": "Twenty donors' levels were 0.15 eV from measured ones on average, but the seven deeper than 0.1 eV were 0.4 off and the worst 1.4; formation energies were 0.5 eV off for Schottky and Frenkel pairs, nearly all in halides, and a like calculation of neutral oxygen vacancies was 0.8 eV off."}}, "run_times": {"this_property": ["Our DFT code, r²SCAN single point, 2 runs (7 atoms): 4 s (100 k-points) and 5 s (256 k-points) on 4 vCPUs (AMD EPYC).", "Our DFT code, r²SCAN single point with band energies, 2 runs (7 atoms, 100 k-points): 4 s (bands at 19 k-points) and 5 s (bands at 59 k-points) on 4 vCPUs (AMD EPYC).", "Our DFT code, HSE06 single point with band energies (7 atoms, 100 k-points, bands at 2 k-points): 28 s on 16 vCPUs (AMD EPYC).", "Our DFT code, r²SCAN single point with band energies (7 atoms, 128 k-points, bands at 4 k-points): 8 s on 4 vCPUs (AMD EPYC).", "Our DFT code, r²SCAN DFPT Γ-point phonons, permittivity and Born charges with their ground state (7 atoms, 121 k-points, further k-points of its own for the field's response): 15 s on 16 vCPUs (AMD EPYC).", "pydefect, finite-size charge corrections, 14 runs: 2 to 3 s each on 4 vCPUs (AMD EPYC), summing to 32 s.", "Its runs, timed or not, include those on the perfect crystal, and any on an element, but not those behind its hull of competing phases."]}}